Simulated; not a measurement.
{"series": "Wurtzites with 4 B on cation sites, in a cell of 48 formula units, as a film at -2% strain", "what_changes": "the host", "about": "These values are gathered from the members' own records, and the series may have further members that aren't given here. A pair of members is compared in the methods that have both. The methods disagree on it if two put it in opposite orders, each by more than any stated margin, and it's otherwise too close to tell if one is within that margin. Signs are counted likewise. A percentage is null where the mean size is within the margin. Agreement between methods doesn't show that they're right.", "quantities": [{"quantity": "the wurtzite phase's gap, in eV", "methods_and_checks": ["DFT, from structures that the learned potential PET-MAD proposed. Each semilocal functional has its own relaxations, and any other method is a single point on those of r²SCAN+rVV10. A film is a bulk cell, strained from its own composition's stress-free wurtzite phase. The gap counts a defect's level. The nearest checks against measurements follow. The HSE06 gap, against AlScN, AlBN, AlYN and ZnMgO films: 12% off on 13 values (mark 10%); the changes are 39% off; 7 of 8 go the right way. This missed our marks."], "members": [{"member": "AlN", "r²SCAN+rVV10": 5.26, "r²SCAN": 5.27, "PBEsol": 4.46, "LDA": 4.71, "HSE06": 6.03}, {"member": "GaN", "r²SCAN+rVV10": 2.64, "r²SCAN": 2.64, "PBEsol": 2.16, "LDA": 2.39, "HSE06": 3.57}, {"member": "Al0.75Sc0.25N", "r²SCAN+rVV10": 2.75, "r²SCAN": 2.76, "PBEsol": 2.38, "LDA": 2.36, "HSE06": 3.56}, {"member": "Al0.67Sc0.33N", "r²SCAN+rVV10": 2.94, "r²SCAN": 2.94, "PBEsol": 2.51, "LDA": 2.5, "HSE06": 3.81}], "agreement": {"margin": 0.03, "all methods": {"on_each_member's_sign": {"agree": 4, "disagree": 0}, "on_each_pair's_order": {"agree": 5, "disagree": 0, "too_close_to_tell": 1}}, "r²SCAN against r²SCAN+rVV10": {"on_each_member's_sign": {"agree": 4, "disagree": 0}, "on_each_pair's_order": {"agree": 6, "disagree": 0}, "mean_difference": 0.005, "mean_absolute_difference_as_percent_of_the_mean_size": 0.1, "mean_absolute_difference_in_changes_between_members_as_percent_of_their_mean_size": 0.5}, "PBEsol against r²SCAN+rVV10": {"on_each_member's_sign": {"agree": 4, "disagree": 0}, "on_each_pair's_order": {"agree": 6, "disagree": 0}, "mean_difference": -0.52, "mean_absolute_difference_as_percent_of_the_mean_size": 15.3, "mean_absolute_difference_in_changes_between_members_as_percent_of_their_mean_size": 16.6}, "LDA against r²SCAN+rVV10": {"on_each_member's_sign": {"agree": 4, "disagree": 0}, "on_each_pair's_order": {"agree": 5, "disagree": 0, "too_close_to_tell": 1}, "mean_difference": -0.407, "mean_absolute_difference_as_percent_of_the_mean_size": 12.0, "mean_absolute_difference_in_changes_between_members_as_percent_of_their_mean_size": 11.8}, "HSE06 against r²SCAN+rVV10": {"on_each_member's_sign": {"agree": 4, "disagree": 0}, "on_each_pair's_order": {"agree": 5, "disagree": 0, "too_close_to_tell": 1}, "mean_difference": 0.845, "mean_absolute_difference_as_percent_of_the_mean_size": 24.9, "mean_absolute_difference_in_changes_between_members_as_percent_of_their_mean_size": 6.7}}}, {"quantity": "the barrier to uniform reversal by the layered hexagonal structure, in meV per formula unit", "methods_and_checks": ["DFT, from structures that the learned potential PET-MAD proposed. Each semilocal functional has its own relaxations, and any other method is a single point on those of r²SCAN+rVV10. A film is a bulk cell, strained from its own composition's stress-free wurtzite phase. A barrier is its top over the starting state, so it leaves out the larger climb from any lower structure on the way. Barriers have no measured values. The nearest checks against measurements follow, for r²SCAN+rVV10. The steepest slope of a uniform reversal's energy against its polarisation, in stress-free cells, against alloy films' coercive fields: 4.0 times as large on 9 values (mark 50%). This missed our marks. In clamped AlScN it's 6 times. Films switch by nuclei and moving walls. That slope's relative changes, against those of coercive fields: the changes are 39% off; 12 of 14 go the right way. This met our marks."], "members": [{"member": "AlN", "r²SCAN+rVV10": 527.4, "r²SCAN": 521.1, "PBEsol": 502.0, "LDA": 521.4, "HSE06": 520.3}, {"member": "GaN", "r²SCAN+rVV10": 555.7, "r²SCAN": 526.1, "PBEsol": 531.5, "LDA": 569.5, "HSE06": 530.3}, {"member": "Al0.75Sc0.25N", "r²SCAN+rVV10": 298.5, "r²SCAN": 304.6, "PBEsol": 260.5, "LDA": 261.7, "HSE06": 296.2}, {"member": "Al0.67Sc0.33N", "r²SCAN+rVV10": 297.0, "r²SCAN": 306.7, "PBEsol": 252.6, "LDA": 247.4, "HSE06": 297.7}], "agreement": {"margin": 2.0, "all methods": {"on_each_member's_sign": {"agree": 4, "disagree": 0}, "on_each_pair's_order": {"agree": 5, "disagree": 1}}, "r²SCAN against r²SCAN+rVV10": {"on_each_member's_sign": {"agree": 4, "disagree": 0}, "on_each_pair's_order": {"agree": 5, "disagree": 0, "too_close_to_tell": 1}, "mean_difference": -5.02, "mean_absolute_difference_as_percent_of_the_mean_size": 3.1, "mean_absolute_difference_in_changes_between_members_as_percent_of_their_mean_size": 13.0}, "PBEsol against r²SCAN+rVV10": {"on_each_member's_sign": {"agree": 4, "disagree": 0}, "on_each_pair's_order": {"agree": 5, "disagree": 0, "too_close_to_tell": 1}, "mean_difference": -33.0, "mean_absolute_difference_as_percent_of_the_mean_size": 7.9, "mean_absolute_difference_in_changes_between_members_as_percent_of_their_mean_size": 7.3}, "LDA against r²SCAN+rVV10": {"on_each_member's_sign": {"agree": 4, "disagree": 0}, "on_each_pair's_order": {"agree": 5, "disagree": 0, "too_close_to_tell": 1}, "mean_difference": -19.7, "mean_absolute_difference_as_percent_of_the_mean_size": 6.3, "mean_absolute_difference_in_changes_between_members_as_percent_of_their_mean_size": 22.0}, "HSE06 against r²SCAN+rVV10": {"on_each_member's_sign": {"agree": 4, "disagree": 0}, "on_each_pair's_order": {"agree": 5, "disagree": 0, "too_close_to_tell": 1}, "mean_difference": -8.53, "mean_absolute_difference_as_percent_of_the_mean_size": 2.1, "mean_absolute_difference_in_changes_between_members_as_percent_of_their_mean_size": 8.3}}}, {"quantity": "the barrier on the lowest free path found, in meV per formula unit", "methods_and_checks": ["DFT, from structures that the learned potential PET-MAD proposed. Each semilocal functional has its own relaxations, and any other method is a single point on those of r²SCAN+rVV10. A film is a bulk cell, strained from its own composition's stress-free wurtzite phase. A barrier is its top over the starting state, so it leaves out the larger climb from any lower structure on the way. On a free path the rows of atoms needn't reverse in step, so its barrier depends on the cell's size. The main method is r²SCAN+rVV10. The other methods have only the saddle that is highest in the main one. Barriers have no measured values. The nearest checks against measurements follow, for r²SCAN+rVV10. The steepest slope of a uniform reversal's energy against its polarisation, in stress-free cells, against alloy films' coercive fields: 4.0 times as large on 9 values (mark 50%). This missed our marks. In clamped AlScN it's 6 times. Films switch by nuclei and moving walls. That slope's relative changes, against those of coercive fields: the changes are 39% off; 12 of 14 go the right way. This met our marks."], "members": [{"member": "AlN", "r²SCAN+rVV10": 92.2, "r²SCAN": 87.5, "PBEsol": 91.2, "LDA": 95.3, "HSE06": 88.7}, {"member": "GaN", "r²SCAN+rVV10": 125.7, "r²SCAN": 117.8, "PBEsol": 120.6, "LDA": 130.2, "HSE06": 115.5}, {"member": "Al0.75Sc0.25N", "r²SCAN+rVV10": 57.0, "r²SCAN": 56.3, "PBEsol": 48.8, "LDA": 48.4, "HSE06": 51.4}, {"member": "Al0.67Sc0.33N", "r²SCAN+rVV10": 49.9, "r²SCAN": 47.7, "PBEsol": 45.3, "LDA": 46.6, "HSE06": 46.5}], "agreement": {"margin": 2.0, "all methods": {"on_each_member's_sign": {"agree": 4, "disagree": 0}, "on_each_pair's_order": {"agree": 5, "disagree": 0, "too_close_to_tell": 1}}, "r²SCAN against r²SCAN+rVV10": {"on_each_member's_sign": {"agree": 4, "disagree": 0}, "on_each_pair's_order": {"agree": 6, "disagree": 0}, "mean_difference": -3.88, "mean_absolute_difference_as_percent_of_the_mean_size": 4.8, "mean_absolute_difference_in_changes_between_members_as_percent_of_their_mean_size": 9.2}, "PBEsol against r²SCAN+rVV10": {"on_each_member's_sign": {"agree": 4, "disagree": 0}, "on_each_pair's_order": {"agree": 6, "disagree": 0}, "mean_difference": -4.73, "mean_absolute_difference_as_percent_of_the_mean_size": 5.8, "mean_absolute_difference_in_changes_between_members_as_percent_of_their_mean_size": 8.4}, "LDA against r²SCAN+rVV10": {"on_each_member's_sign": {"agree": 4, "disagree": 0}, "on_each_pair's_order": {"agree": 5, "disagree": 0, "too_close_to_tell": 1}, "mean_difference": -1.08, "mean_absolute_difference_as_percent_of_the_mean_size": 6.0, "mean_absolute_difference_in_changes_between_members_as_percent_of_their_mean_size": 17.4}, "HSE06 against r²SCAN+rVV10": {"on_each_member's_sign": {"agree": 4, "disagree": 0}, "on_each_pair's_order": {"agree": 6, "disagree": 0}, "mean_difference": -5.68, "mean_absolute_difference_as_percent_of_the_mean_size": 7.0, "mean_absolute_difference_in_changes_between_members_as_percent_of_their_mean_size": 8.6}}}, {"quantity": "the polarisation that reverses by the layered hexagonal structure, in μC/cm²", "methods_and_checks": ["DFT, from structures that the learned potential PET-MAD proposed. Each semilocal functional has its own relaxations, and any other method is a single point on those of r²SCAN+rVV10. A film is a bulk cell, strained from its own composition's stress-free wurtzite phase. The nearest checks against measurements follow, for r²SCAN+rVV10. The polarisation, against the remanent one of AlScN, AlBN, AlYN, AlGdN, GaScN and ZnMgO films: 7% off on 15 values (mark 10%); the changes are 37% off; 6 of 6 go the right way. This met our marks."], "members": [{"member": "AlN", "r²SCAN+rVV10": 148.3, "r²SCAN": 147.9, "PBEsol": 147.6, "LDA": 150.1}, {"member": "GaN", "r²SCAN+rVV10": 146.4, "r²SCAN": 145.4, "PBEsol": 146.1, "LDA": 149.4}, {"member": "Al0.75Sc0.25N", "r²SCAN+rVV10": 129.8, "r²SCAN": 129.7, "PBEsol": 130.2, "LDA": 131.8}, {"member": "Al0.67Sc0.33N", "r²SCAN+rVV10": 111.8, "r²SCAN": 112.3, "PBEsol": 110.1, "LDA": 110.8}], "agreement": {"margin": 0.3, "all methods": {"on_each_member's_sign": {"agree": 4, "disagree": 0}, "on_each_pair's_order": {"agree": 6, "disagree": 0}}, "r²SCAN against r²SCAN+rVV10": {"on_each_member's_sign": {"agree": 4, "disagree": 0}, "on_each_pair's_order": {"agree": 6, "disagree": 0}, "mean_difference": -0.25, "mean_absolute_difference_as_percent_of_the_mean_size": 0.4, "mean_absolute_difference_in_changes_between_members_as_percent_of_their_mean_size": 3.8}, "PBEsol against r²SCAN+rVV10": {"on_each_member's_sign": {"agree": 4, "disagree": 0}, "on_each_pair's_order": {"agree": 6, "disagree": 0}, "mean_difference": -0.575, "mean_absolute_difference_as_percent_of_the_mean_size": 0.6, "mean_absolute_difference_in_changes_between_members_as_percent_of_their_mean_size": 5.3}, "LDA against r²SCAN+rVV10": {"on_each_member's_sign": {"agree": 4, "disagree": 0}, "on_each_pair's_order": {"agree": 6, "disagree": 0}, "mean_difference": 1.45, "mean_absolute_difference_as_percent_of_the_mean_size": 1.5, "mean_absolute_difference_in_changes_between_members_as_percent_of_their_mean_size": 9.7}}}]}